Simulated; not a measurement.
{"property": "adsorption energy", "adsorbate": "CF3", "adsorbate_name": "trifluoromethyl radical", "adsorbate_formula": "CF3", "surface": "bare Mo(110)", "series": ["Adsorption of CFx on bare Mo(110), changing the number of F", "Adsorption of CF3 on the close-packed faces of bare metals, changing the metal", "Adsorption of CF3 on the metals, nitrides and oxides that meet in selective deposition, changing the surface"], "definition": "The energy of the slab with one adsorbate, less those of the relaxed clean slab and the free adsorbate, so that a negative one means binding. It has no zero-point, thermal or spin–orbit term.", "method": "Plane-wave PAW DFT, with a dipole correction and Gaussian smearing of 0.2 eV, extrapolated to none. r²SCAN+rVV10 relaxed the slabs at a cutoff of 570 eV with a Γ-centred 3×3 mesh. rev-vdW-DF2 and vdW-DF2 each relaxed the lowest structure and its references again, with no search of its own (so a looser form may be lower in it) and with the slab scaled to its own lattice, at 510 eV (570 for vdW-DF2). The free adsorbate is in a box, at Γ with 0.01 eV of smearing. The DFT code's cutoffs are the middle of a smooth edge, and its single points have its search for lower electronic states. The slab's runs have no spin, and that with the adsorbate was tested for a magnetic state.", "slab": "The slab was cut from the bulk crystal, with 4 atomic layers. The lowest 2 are held at the bulk's places. Its cell has 64 Mo, and one adsorbate on one side, which is 0.89 per nm².", "search": "The learned potential PET-MAD with D3 and another learned potential proposed poses from 208 starts and 48 further moves. DFT took a few steps in 10 trials, and went on to relax 2. The search was for the whole molecule, and didn't look for its reactions, whose products may lie much lower. Starts were put in contact, so a barrier may lie between the gas and a structure here.", "known_errors": "Against 21 measured energies of atoms, CH₃, CO and NO on late transition metals, most at a higher coverage than ours, r²SCAN+rVV10 failed our check. It missed them by 0.55 eV on average (23% of their mean), always binding too strongly, and changes between like cases by 0.14 eV (38%). The other methods' errors in the energies were 20% in rev-vdW-DF2, 8% in vdW-DF2 and 8% in RPBE. For CO and NO alone r²SCAN+rVV10's error was 51%, and it put CO on another site on 4 of 5 metals where it is measured on top. None of those adsorbates had F. Against the RPA on its own structures, on Cu, Ru, Mo and TiN, r²SCAN+rVV10 bound molecules more strongly by 0.42 eV on average (44%, in 38 cases), and atoms and radicals by 0.45 eV (12%, in 17). rev-vdW-DF2 did so by 21% and 13%. In 70 random cases, two searches that were at least as thorough as this one differed by over 0.05 eV in five (by up to 1.2 eV, or about 50%), and in a sixth only one of them found a minimum with the molecule whole. So a lower structure is missed in a few per cent or more. In 25 cases, 1.3 to 2 times the area moved the energy by 0.02 eV on average (1%), and 0.19 at most. On ten metallic faces two more held layers moved CO's and O's energies by 0.06 eV on average (2%), and by 0.13 at most.", "adsorption_energy_eV": {"r²SCAN+rVV10": -2.62, "rev-vdW-DF2": -2.54, "vdW-DF2": -2.37}, "agreement": "The 3 functionals agree on the sign. They span 0.25 eV, or 10% of r²SCAN+rVV10's value.", "in_r²SCAN+rVV10": {"geometry": {"about": "A bond here is a distance within 0.4 Å of the sum of two covalent radii, or 0.3 Å with H.", "binding": "Its C is bonded to 1 Mo of the surface; 2 of its F are each bonded to 1 Mo of the surface.", "bonds_to_the_surface": {"adsorbate C (which had bonds to 3 F) to surface Mo": {"ang": [2.23], "bond_index_ICOBI": [0.55]}, "adsorbate F (which had bonds to 1 C) to surface Mo": {"ang": [2.36, 2.37], "bond_index_ICOBI": [0.13, 0.13]}}, "height_of_its_lowest_C_over_the_outermost_Mo_ang": 2.07, "its_most_changed_bonds_free_and_adsorbed_ang": {"C–F": [[1.32, 1.439], [1.32, 1.437], [1.32, 1.33]]}, "angles_free_and_adsorbed_deg": {"at its bonded C": [[111.2, 111.2, 111.2], [99.9, 103.4, 103.5]]}, "largest_move_in_the_slab_but_for_H_ang": {"Mo": 0.08}, "shortest_distance_to_its_periodic_images_ang": 8.92}, "parts_of_the_energy_eV": {"straining_the_slab": 0.07, "straining_the_adsorbate": 0.86, "joining_the_two_in_those_shapes": -3.55}, "rVV10's_term_within_the_whole_eV": -0.26, "bader_charges_e": {"net_on_the_adsorbate's_atoms": -0.72, "at_its_closest_bonds_before_and_after": {"adsorbate C (which had bonds to 3 F)": [1.99, 1.3], "adsorbate F (which had bonds to 1 C)": [-0.66, -0.67], "surface Mo": [-0.07, 0.22]}}, "dipole_of_the_free_adsorbate_debye": 0.27, "work_function_clean_and_covered_eV": [4.74, 4.84], "d_band_centre_of_the_clean_site_from_the_fermi_level_eV": {"Mo": -0.22}, "moments_muB": {"free_adsorbate": 1.0, "clean_slab": 0.0, "slab_with_the_adsorbate": 0.0, "of_which_on_the_adsorbate_by_hirshfeld": 0.0}, "vibrations": {"about": "Harmonic and unscaled. The slab is fixed but for atoms bonded to the adsorbate (unless 6.5 or more times as heavy as their partner), so some modes are partly the slab's. The zero-point change is with all of it fixed. The adsorbed list has only modes with over 12% of their kinetic energy on the adsorbate. Modes against the surface are rough, and those under 100 cm⁻¹ aren't listed.", "free_per_cm": [1230, 1227, 1079, 700, 505, 505], "adsorbed_per_cm": [1117, 838, 742, 635, 466, 464, 242, 235, 186, 171, 160], "change_of_zero_point_energy_on_adsorption_eV": 0.0}, "structure": {"about": "In Å, from the slab's nearest atom, with z along the outward normal.", "cell_ang": [[10.891, 0.0, 0.0], [-3.63, 10.268, 0.0], [0.0, 0.0, 24.0]], "adsorbate": ["C 0.80 -0.56 2.00", "F 2.16 -0.18 2.24", "F 0.15 -0.11 3.07", "F 0.89 -1.98 2.24"], "nearest_atoms_of_the_slab": ["Mo 0.00 0.00 0.00", "Mo 0.94 -2.60 -0.04", "Mo 2.77 -0.02 -0.04", "Mo -1.82 -2.59 -0.09", "Mo 1.83 2.58 -0.09", "Mo 3.68 -2.60 -0.09", "Mo 1.84 -5.15 -0.08", "Mo 5.47 -0.01 -0.08", "Mo -0.88 2.55 -0.07", "Mo -2.70 -0.02 -0.07"]}}, "as_the_other_functionals_relaxed_it": {"rev-vdW-DF2": {"lattice_longer_by_percent": 0.1, "bond_from_its_C_to_Mo_ang": 2.23}, "vdW-DF2": {"lattice_longer_by_percent": 2.7, "bond_from_its_C_to_Mo_ang": 2.28}}, "orbital_levels_from_the_vacuum_eV": {"about": "An empty level within 1.2 eV of the vacuum is left out.", "r²SCAN+rVV10": {"free_adsorbate": {"highest_filled": -6.77, "lowest_empty": -2.92}}}, "runs_below": "They are those on the slab with its adsorbate, and any that ran out of memory. The references' had like inputs, and are left out with their warnings. The first steps were stopped after six on purpose, which the DFT code can call a failure.", "run_times": ["relaxations with a learned potential, and not DFT (68 atoms): 19 s on one shared H100.", "search for poses with the learned potential PET-MAD-S 1.6.0 and D3 (68 atoms): 688 s on 16 vCPUs (AMD EPYC).", "r²SCAN+rVV10 first steps from several poses in the DFT code, 2 runs (68 atoms): 750 to 1,216 s each on 8 vCPUs (AMD EPYC).", "r²SCAN+rVV10 first steps from several poses in the DFT code (68 atoms): 701 s on 16 vCPUs (AMD EPYC).", "r²SCAN+rVV10 relaxation, 2 runs (68 atoms): 612 to 698 s each on 8 vCPUs (Intel Xeon).", "r²SCAN+rVV10 forces at displaced structures, for vibrations, in the DFT code (68 atoms): 11,826 s on 8 vCPUs (Intel Xeon).", "r²SCAN+rVV10 single point (68 atoms): 2,317 s on 16 vCPUs (Intel Xeon).", "rev-vdW-DF2 relaxation (68 atoms): 297 s on 8 vCPUs (Intel Xeon).", "rev-vdW-DF2 single point (68 atoms): 110 s on 8 vCPUs (AMD EPYC).", "vdW-DF2 relaxation (68 atoms): 450 s on 8 vCPUs (Intel Xeon).", "vdW-DF2 single point (68 atoms): 134 s on 8 vCPUs (AMD EPYC)."]}